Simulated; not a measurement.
{"formula": "MoCrIr2", "space_group": "Pmm2", "property": "magnetocrystalline anisotropy and orbital moments", "method": {"name": "r²SCAN with spin–orbit coupling, in the projected form, by second variation, summed by tetrahedra", "program": "dft", "known_error": "On 20 ferromagnetic metals in our tests, given their measured structures and orders, it had the measured easy direction for 16 and the anisotropy constant within a factor of two for 10, but another order can reverse its sign. r²SCAN has no unique form for spins that can tilt. On 60 random magnets with small cells, in the DFT code but with smearing, older PAW data and coarser k-meshes, the spin–orbit part in its multicollinear form, which we trust less, differed from the projected form's by a median of 21%, and had the other sign for 6. In the projected form, second variation came within 10% of self-consistent runs for 56 of the 58 of those that had both."}, "notes": ["With so heavy an element, second variation can be a third off a self-consistent result.", "The anisotropy is for 0 K, and includes the dipolar energy. We haven't tested the orbital moments against measurements.", "The remaining notes are on the crystal's structure and ground state.", "r²SCAN puts the magnetic metals Cr, Fe and Co too low in energy beside many of their compounds, so one that has been made can seem unstable, most of all where that element is among its competing phases.", "r²SCAN can give a metal moments that are too large, or that the real one lacks, and can choose the wrong order."], "values": {"anisotropy_constant_MJ_per_m3": 1.55, "anisotropy_energy_meV_per_magnetic_atom": 0.55, "easy_axis": "c", "hard_axis": "a", "direction_is_clear_of_the_k_point_error": true, "orbital_moments_μB": {"spins along c": {"Cr": 0.056}, "spins along b": {"Cr": 0.034}}}, "structure": {"cell": {"a": 2.743, "b": 4.382, "c": 4.727}, "sites": [["Mo", "1a", 0, 0, 0], ["Cr", "1b", 0, 0.5, 0.3492], ["Ir", "1c", 0.5, 0, 0.4838], ["Ir", "1d", 0.5, 0.5, 0.8415]], "relaxed_in": "r²SCAN", "starting_structure": "a calculated one from the Open Quantum Materials Database"}, "ground_state": {"method": "r²SCAN", "program": "dft", "energy_above_hull_meV_per_atom": 5, "magnetic_order": "antiferromagnetic"}, "notes_on_the_results": {"notes": ["In the calculated order, spins are opposed in all of the Cr–Cr pairs at 2.74 Å. The real crystal's pattern can be another.", "Spin–orbit coupling is added to the collinear state by second variation. In r²SCAN the spin moments within atomic spheres are Cr ±2.54 μB.", "The easiest direction is c. Spins along b cost 0.55 meV per magnetic atom more, and along a, the hardest, 3.61. The barrier between the first two is K = 1.55 MJ/m³, to within about 0.16 from the k-points and how they are summed.", "In meV per magnetic atom, the energy along b less that along c is made of +0.59 from spin–orbit coupling in second variation with smearing, −0.04 from removing the smearing and +0.00 from the dipolar fields between the atoms (without a sample's shape). Half the change in each element's spin–orbit energy is Mo −0.17, Cr −0.03, Ir +0.53. That splits what two elements cause together equally between them, and would add up to the first part if second order were exact. Here the shares add up to +0.33, which is far from it, so they are at best a rough guide to which element causes the anisotropy.", "Orbital moments are means over a site's atoms, projected on orthogonalised (Löwdin) atomic orbitals, in second variation, and positive where parallel to the atom's spin.", "The dipolar part is summed over the spin density of the run without spin–orbit coupling. It leaves out each atom's field on itself, taking an atom to be all the points that lie nearest to it.", "In its projected form, r²SCAN sees the spin density only along the direction that is being tested, so a tilt of the spins away from that direction has no exchange field.", "The finest k-mesh has 9,261 points. The directions' energies are summed on it by tetrahedra, which have no smearing but converge more slowly with the k-mesh. The density, the spin and orbital moments and the elements' shares have a Gaussian smearing of 0.1 eV. The PAW data and the cutoff, of 627 eV, are the defaults of the DFT code."]}, "run_times": {"this_property": ["r²SCAN single point (8 atoms, 7×7×7 k-mesh, spin-polarised): 84 s on 4 vCPUs (Intel Xeon).", "NumPy and SciPy, dipolar sum over the spin density: 8 s on 4 vCPUs (Intel Xeon).", "r²SCAN single point with force-theorem magnetic anisotropy, continued from the converged state, 2 runs (8 atoms, 7×7×7 k-mesh, spin-polarised): 14 min (14×14×14 k-mesh for the non-self-consistent bands) and 34 min (21×21×21 k-mesh for the non-self-consistent bands) on 4 vCPUs (Intel Xeon).", "Together these used 3.2 vCPU-hours."]}}